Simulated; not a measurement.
{"formula": "Ba5Pt2", "space_group": "C2/c", "property": "relaxed structure and formation energy", "method": {"name": "r²SCAN", "program": "our DFT code", "known_error": "On alloys and other crystals with few anions or none in our tests, it missed measured formation enthalpies by 0.05 eV per atom and volumes by 1.5% on average. Its competing phases and elements may have used any of our builds. Put on one zero, their energies agreed within 0.13 meV per atom in nine of ten, but about one magnetic run in fifty ended in another state."}, "notes": ["The values with spin–orbit coupling rest on a further run, with no atom moved. All the others leave it out. In our tests on six compounds, our DFT code and VASP differed by 0.01 eV per atom on average in the coupling's effect on the formation energy.", "The hull is built from a list of measured and predicted phases of these elements, in the same method. Most of those were relaxed by a learned potential and then loosely by DFT, which in a few left the potential's cell as it was.", "In our tests the cohesive energies of 22 transition metals missed by 0.4 eV per atom on average, and a compound carries its elements' errors in proportion.", "The states at the Fermi level are averaged over about 0.1 eV.", "A label such as Ba1 counts that element's sites, in the structure's order.", "The formation energy is relative to bcc Ba and fcc Pt.", "Our list of phases has no other structure of this formula, so none was compared."], "structure": {"cell": {"a": 18.593, "b": 7.506, "c": 8.313, "beta": 96.23}, "sites": [["Ba", "4e", 0, 0.0598, 0.25], ["Ba", "8f", 0.093, 0.413, 0.9072], ["Ba", "8f", 0.2106, 0.071, 0.3248], ["Pt", "8f", 0.1122, 0.21, 0.5842]], "relaxed_in": "r²SCAN", "before_relaxation": {"source": "a calculated one from the Alexandria database", "space_group": "C2/c", "cell": {"a": 18.756, "b": 7.531, "c": 8.378, "beta": 96.98}, "sites": [["Ba", "4e", 0, 0.0643, 0.25], ["Ba", "8f", 0.0935, 0.4102, 0.9108], ["Ba", "8f", 0.2119, 0.0766, 0.3205], ["Pt", "8f", 0.1127, 0.2067, 0.5836]]}}, "values": {"formation_energy_eV_per_atom": -0.578, "energy_above_hull_meV_per_atom": 63, "cohesive_energy_eV_per_atom": 3.66, "band_gap_eV": 0.0, "states_at_fermi_level_per_eV_per_atom": 0.71, "unenhanced_sommerfeld_coefficient_mJ_per_K2_per_mol_of_atoms": 1.68, "density_g_per_cm3": 6.2, "volume_Å3_per_atom": 41.19, "magnetic_order": "none", "formation_energy_with_spin_orbit_eV_per_atom": -0.544, "band_gap_with_spin_orbit_eV": 0.0, "states_at_fermi_level_with_spin_orbit_per_eV_per_atom": 0.72, "dimensions_of_bonding": 3, "is_polar": false, "nearest_neighbours_Å": {"Ba–Pt": 3.14}, "neighbours": {"Ba1": "4 Pt (2 at 3.31 and 2 at 3.48 Å) and 4 Ba (2 at 3.90 and 2 at 4.10 Å)", "Ba2": "2 Pt at 3.14 and 3.19 Å (144° apart) and 8 Ba at 4.10 to 4.36 Å [1 more Pt at 4.12 Å]", "Ba3": "3 Pt (1 at 3.15, 1 at 3.32 and 1 at 3.69 Å) and 1 Ba at 3.90 Å", "Pt": "7 Ba at 3.14 to 3.69 Å"}, "lowest_mixture_of_other_formulas": [{"formula": "Ba3Pt", "space_group": "R-3", "share_of_atoms": 0.571, "formation_energy_eV_per_atom": -0.579, "structure_is_from": "our own calculations"}, {"formula": "Ba2Pt", "space_group": "R-3m", "share_of_atoms": 0.429, "formation_energy_eV_per_atom": -0.723, "structure_is_from": "Alexandria"}], "energy_above_that_mixture_meV_per_atom": 63}, "notes_on_the_results": {"notes": ["DFT reaches this structure both by itself and after a learned potential has taken the relaxation's first steps. No distortion of lower symmetry was looked for, except any that an order of spins or orbitals brings, so the crystal may be unstable against one.", "No lower state came from starting with parallel or opposed spins."]}, "run_times": {"relaxation_and_ground_state": ["The learned potential PET-MAD, first guess at the structure, which DFT may not use (14 atoms): 14 s on 4 vCPUs (Intel Xeon).", "Our DFT code, r²SCAN single point, 2 runs (14 atoms, 18 k-points, spin-polarised): 61 to 73 s each on 4 vCPUs (AMD EPYC).", "Our DFT code, r²SCAN single point, 8 runs (14 atoms, 75 k-points, light settings): from 8 s to 66 s (spin-polarised) on 16 vCPUs, summing to 4.7 min.", "Our DFT code, r²SCAN relaxation, 3 runs (14 atoms): from 9 s (30 k-points, 3 steps) to 23 s (72 k-points, 6 steps) on 16 vCPUs (AMD EPYC), summing to 54 s.", "Our DFT code, r²SCAN single point with band energies (14 atoms, 100 k-points, bands at 112 k-points): 25 s on 16 vCPUs (AMD EPYC).", "Our DFT code, r²SCAN single point with density of states (14 atoms, 36 k-points, 288-point k-mesh for the density of states): 16 s on 16 vCPUs (AMD EPYC).", "Our DFT code, r²SCAN+SOC single point with density of states (14 atoms, 36 k-points, 288-point k-mesh for the density of states): 59 s on 16 vCPUs (AMD EPYC).", "Together these used 2.1 vCPU-hours."]}}